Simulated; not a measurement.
{"material": "CaAu2", "structure_type": "space group Imma", "space_group": "Imma (74)", "method": "Plane-wave PAW DFT, on a perfect, fully ordered crystal. r²SCAN, PBEsol and RPBE each relaxed it at 0 K within its space group, and searched its primitive cell for a lower electronic or magnetic state. Each keeps its own lattice. The main method is r²SCAN, whose lattice and moments any further method takes, with no such search. Spin–orbit coupling is left out unless it's named. The linearised Boltzmann equation was solved with harmonic phonons and their couplings from density-functional perturbation theory. It leaves out thermal expansion, anharmonicity, defects, and scattering by other electrons or by spins. A mean resistivity is that of the mean conductivity. A mean free path is the Fermi surface's ρλ over the resistivity, unless it's weighted by the current.", "lab_check": "This method missed its lab check. At room temperature the main method differed from the measured phonon-limited resistivities of 10 compounds by a factor of 1.6 on average (7 too low). Studies of one compound can differ by 70%. It differed from 16 less certain values, most of which include defects' resistance, by a factor of 1.9 on average (15 too low).", "conventional_cell_by_method": {"r²SCAN": {"a_A": 4.5971, "b_A": 7.079, "c_A": 8.2452}, "PBEsol": {"a_A": 4.5742, "b_A": 6.985, "c_A": 8.1621}, "RPBE": {"a_A": 4.7234, "b_A": 7.2894, "c_A": 8.359}}, "primitive_cell_in_r²SCAN": {"vectors_A": [[-2.2985, 3.5395, 4.1226], [2.2985, -3.5395, 4.1226], [2.2985, 3.5395, -4.1226]], "fractional_sites": [["Ca", 0.2921, 0.0421, 0.25], ["Ca", 0.7079, 0.9579, 0.75], ["Au", 0.7008, 0.6608, 0.04], ["Au", 0.1208, 0.6608, 0.46], ["Au", 0.8792, 0.3392, 0.54], ["Au", 0.2992, 0.3392, 0.96]]}, "by_method": {"r²SCAN": {"resistivity_uohm_cm": {"295 K": {"along a": 9.82, "along b": 17.8, "along c": 12.1, "mean": 12.5}, "373 K": {"along a": 12.4, "along b": 22.6, "along c": 15.4, "mean": 15.8}, "673 K": {"along a": 22.4, "along b": 40.6, "along c": 27.9, "mean": 28.5}}, "at_295_K": {"mean_free_path_nm": {"along a": 13.0, "along b": 12.3, "along c": 12.3}, "current_weighted_mean_free_path_nm": {"along a": 13.8, "along b": 13.1, "along c": 12.7}}, "on_the_0_K_Fermi_surface": {"electron_phonon_coupling": 0.324, "transport_coupling": {"along a": 0.313, "along b": 0.331, "along c": 0.314}, "log_mean_phonon_meV": 6.39, "squared_plasma_energy_eV2": {"along a": 35.4, "along b": 21.2, "along c": 29.1}}}, "PBEsol": {"resistivity_uohm_cm": {"295 K": {"along a": 8.36, "along b": 15.0, "along c": 11.1, "mean": 10.9}, "373 K": {"along a": 10.6, "along b": 19.0, "along c": 14.1, "mean": 13.8}, "673 K": {"along a": 19.2, "along b": 34.4, "along c": 25.9, "mean": 25.0}}, "at_295_K": {"mean_free_path_nm": {"along a": 14.6, "along b": 13.7, "along c": 13.9}, "current_weighted_mean_free_path_nm": {"along a": 15.4, "along b": 14.6, "along c": 14.2}}, "on_the_0_K_Fermi_surface": {"electron_phonon_coupling": 0.271, "transport_coupling": {"along a": 0.26, "along b": 0.282, "along c": 0.259}, "log_mean_phonon_meV": 6.62, "squared_plasma_energy_eV2": {"along a": 35.1, "along b": 21.8, "along c": 26.8}}}, "RPBE": {"resistivity_uohm_cm": {"295 K": {"along a": 11.9, "along b": 24.3, "along c": 14.6, "mean": 15.4}, "373 K": {"along a": 15.0, "along b": 30.7, "along c": 18.5, "mean": 19.6}, "673 K": {"along a": 27.0, "along b": 55.1, "along c": 33.5, "mean": 35.3}}, "at_295_K": {"mean_free_path_nm": {"along a": 11.1, "along b": 9.55, "along c": 10.3}, "current_weighted_mean_free_path_nm": {"along a": 11.8, "along b": 10.2, "along c": 10.8}}, "on_the_0_K_Fermi_surface": {"electron_phonon_coupling": 0.387, "transport_coupling": {"along a": 0.356, "along b": 0.409, "along c": 0.368}, "log_mean_phonon_meV": 5.5, "squared_plasma_energy_eV2": {"along a": 33.5, "along b": 19.3, "along c": 28.6}}}, "r²SCAN with spin–orbit coupling": {"resistivity_uohm_cm": {"295 K": {"along a": 10.2, "along b": 18.9, "along c": 12.9, "mean": 13.1}, "373 K": {"along a": 12.9, "along b": 23.9, "along c": 16.4, "mean": 16.6}, "673 K": {"along a": 23.3, "along b": 43.0, "along c": 29.7, "mean": 30.0}}, "at_295_K": {"mean_free_path_nm": {"along a": 12.6, "along b": 11.9, "along c": 11.9}, "current_weighted_mean_free_path_nm": {"along a": 13.3, "along b": 12.8, "along c": 12.3}}, "on_the_0_K_Fermi_surface": {"electron_phonon_coupling": 0.315, "transport_coupling": {"along a": 0.302, "along b": 0.323, "along c": 0.304}, "log_mean_phonon_meV": 6.74, "squared_plasma_energy_eV2": {"along a": 33.5, "along b": 19.8, "along c": 27.0}}}}, "mean_resistivity_at_295_K": {"range_across_methods_as_percent_of_their_mean": 35.0, "over_copper's_in_the_same_functional": {"r²SCAN": 7.53, "PBEsol": 6.69, "RPBE": 8.28, "r²SCAN with spin–orbit coupling": 7.91}}, "convergence_in_r²SCAN_at_295_K": {"meshes": {"electrons": [16, 16, 16], "phonons": [4, 4, 4], "scattering": [16, 16, 16]}, "compared_with": {"electrons": [24, 24, 24], "phonons": [6, 6, 6], "scattering": [24, 24, 24]}, "largest_change_of_the_resistivity_along_an_axis_percent": 0.0}, "run_times": ["r²SCAN relaxation of the crystal, with a search for lower electronic states, in the DFT code (6 atoms): 598 s on 32 vCPUs (AMD EPYC 9755).", "PBEsol relaxation of the crystal, with a search for lower electronic states, in the DFT code (6 atoms): 199 s on 32 vCPUs (AMD EPYC).", "RPBE relaxation of the crystal, with a search for lower electronic states, in the DFT code (6 atoms): 330 s on 32 vCPUs (Intel Xeon).", "r²SCAN phonons and phonon-limited resistivity, in the DFT code, 2 runs (6 atoms): 2,579 to 4,988 s each on 32 vCPUs (AMD EPYC, Intel Xeon).", "PBEsol phonons and phonon-limited resistivity, in the DFT code, 2 runs (6 atoms): 2,715 to 3,254 s each on 32 vCPUs (Intel Xeon).", "RPBE phonons and phonon-limited resistivity, in the DFT code, 2 runs (6 atoms): 1,214 to 1,905 s each on 32 vCPUs (AMD EPYC).", "r²SCAN with spin–orbit coupling phonons and phonon-limited resistivity, in the DFT code (6 atoms): 23,119 s on 32 vCPUs (AMD EPYC).", "phonons and phonon-limited resistivity in the DFT code, with no result as it passed its time limit: 43,204 s on 32 vCPUs (Intel Xeon).", "r²SCAN with spin–orbit coupling phonons and phonon-limited resistivity, in the DFT code (6 atoms): 1,151 s on one H100.", "r²SCAN phonons and phonon-limited resistivity, in the DFT code (6 atoms): 1,344 s on one H100."]}